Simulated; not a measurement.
{"formula": "TlCaTiCl6", "space_group": "C2/c", "property": "electric field gradients and quadrupole couplings", "method": {"name": "r²SCAN+U+rVV10 (U = 1.4 eV on Ti)", "program": "dft", "known_error": "In our tests on 74 crystals, none a known magnet or with a U, 83 quadrupole couplings lay typically 10% from the measured ones, but small ones can be far off, and in four salts with nearly degenerate d orbitals Fe's Mössbauer splittings were mostly 1.6 to 3 times too large."}, "notes": ["The gradients are for atoms at rest. Vzz is the tensor's principal value of largest size. A coupling is the size of eQVzz/h, for the isotope's tabulated quadrupole moment Q (Stone, IAEA, INDC(NDS)-0833, 2021). A site's number counts its element's sites in the structure's order.", "Spin–orbit coupling is left out, which can move the gradients at and beside Tl. In our tests it moved some heavy elements' by next to nothing, and Bi's in Bi₂Se₃ by over half.", "We haven't compared a gradient at Tl with measurement, so the known error doesn't cover it.", "The gradients are those of the magnetic state, whose order, uneven filling of the orbitals or slight distortion can give a site a gradient or an asymmetry that the structure's symmetry forbids. Where it makes a site's atoms differ, the largest is given. An NQR line leaves out the hyperfine field of that order, which would split it.", "The remaining notes are on the crystal's structure and ground state.", "In our tests on five chlorides and bromides, the gap in r²SCAN with a U was up to 1.5 eV too narrow.", "r²SCAN+U+rVV10 can choose the wrong magnetic order, or give one to a crystal that really has none.", "A U can give moments to a compound with one d electron that really has none, as it does the metal SrVO₃, and VO₂, whose ions really pair.", "With a U, an order of the d orbitals can distort a crystal far more than it really does."], "caution": "The crystal's structure or ground state is in some doubt; see the notes after the results.", "structure": {"cell": {"a": 6.825, "b": 11.694, "c": 13.176, "beta": 90.46}, "sites": [["Tl", "4a", 0, 0, 0], ["Ca", "4e", 0, 0.3322, 0.25], ["Ti", "4e", 0, 0.6681, 0.25], ["Cl", "8f", 0.1285, 0.4849, 0.859], ["Cl", "8f", 0.1653, 0.1954, 0.8599], ["Cl", "8f", 0.209, 0.1774, 0.3589]], "relaxed_in": "r²SCAN+U+rVV10 (U = 1.4 eV on Ti)", "starting_structure": "a calculated one from the Alexandria database"}, "values": {"sites": {"Tl": {"Vzz_1e21_V_per_m2": -2.47, "asymmetry": 0.65}, "Ca": {"Vzz_1e21_V_per_m2": 0.98, "asymmetry": 0.26, "isotope": "43Ca", "quadrupole_coupling_size_MHz": 0.97, "highest_NQR_line_MHz": 0.206}, "Ti": {"Vzz_1e21_V_per_m2": 8.68, "asymmetry": 0.05, "isotope": "49Ti", "quadrupole_coupling_size_MHz": 51.9, "highest_NQR_line_MHz": 11.1}, "Cl1": {"Vzz_1e21_V_per_m2": 6.98, "asymmetry": 0.75, "Vzz_axis": "towards a neighbouring Ti", "isotope": "35Cl", "quadrupole_coupling_size_MHz": 13.8, "highest_NQR_line_MHz": 7.5}, "Cl2": {"Vzz_1e21_V_per_m2": 6.73, "asymmetry": 0.5, "Vzz_axis": "towards a neighbouring Ti", "isotope": "35Cl", "quadrupole_coupling_size_MHz": 13.3, "highest_NQR_line_MHz": 6.92}, "Cl3": {"Vzz_1e21_V_per_m2": 6.78, "asymmetry": 0.61, "Vzz_axis": "towards a neighbouring Ti", "isotope": "35Cl", "quadrupole_coupling_size_MHz": 13.4, "highest_NQR_line_MHz": 7.1}}}, "ground_state": {"method": "r²SCAN+U+rVV10", "program": "dft", "energy_above_hull_meV_per_atom": 33, "magnetic_order": "ferromagnetic", "kind_of_order_is_decided_in_this_method": false}, "notes_on_the_results": {"notes": ["By Löwdin's projections, Cl1's p orbital along the axis of Vzz holds 1.75 electrons, and the two across it 1.87 each on average; Cl2's p orbital along the axis of Vzz holds 1.75 electrons, and the two across it 1.87 each on average; Cl3's p orbital along the axis of Vzz holds 1.76 electrons, and the two across it 1.87 each on average. These counts move charge from anions to cations, so they compare only between sites with like neighbours, and to about 0.03 electron. In our tests an imbalance of under 0.2 electron followed the gradient poorly.", "The remaining notes are on the crystal's structure and ground state.", "The crystal's relaxation began in space group P-31c with 18 atoms in the primitive cell, and didn't keep that symmetry.", "The magnetic order is undecided, since the lowest states are too close to rank with confidence.", "The gap depends on the order: in r²SCAN+U+rVV10 and on the same k-points, another state, with opposed spins and no net moment, has a gap that is 0.11 eV wider.", "The electrons with a U may settle in several states, and this is the lowest that a search found in this cell."]}, "run_times": {"this_property": ["r²SCAN+U+rVV10 single point with electric field gradients (18 atoms, 75 k-points, spin-polarised): 39 s on 16 vCPUs (Intel Xeon).", "r²SCAN+U+rVV10 single point (18 atoms, 75 k-points, spin-polarised): 43 s on 16 vCPUs (Intel Xeon).", "Together these used 22 vCPU-minutes."]}}